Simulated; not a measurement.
{"material": "amorphous Nb₀.₆Hf₀.₄O₁.₄N₀.₆ on GaN", "family": "amorphous insulators on GaN and silicon carbide", "design": {"channel": "GaN", "host": "Nb", "guest": "Hf", "share": 0.4, "nitrogen": 0.3}, "what": "one periodic stack of amorphous Nb₀.₆Hf₀.₄O₁.₄N₀.₆ and GaN(0001), with two interfaces", "formula": "Ga120Hf14Nb21H18N143O55", "method": "Quenched from the melt with the learned potential PET-MAD, and partly relaxed in r²SCAN with the channel's inner planes held. The barriers use this stack's line-up, HSE06 edges for the channel, and dielectric-dependent PBE0 edges for the vibrating glass. The channel is two mirrored halves, whose backs are capped with hydrogen and face each other across a gap.", "check_against_measurements": {"summary": "Barriers for holes were compared with 18 photoemission values from three groups, mostly of simple oxides on GaN. A change of insulator within one group's values was 0.63 eV off, against 1.03 eV for predicting no change, but among the metal oxides alone it was hardly better than predicting no change. Barriers for electrons failed the same check (1.6 eV off, no better than no change), and oxynitrides, the interface's own dipole and the other properties are unchecked.", "properties": {"barrier for holes": {"bar": "missed, with an error in a change of 0.63 eV, where 0.5 was allowed and predicting no change gives 1.03", "least_change_taken_as_resolved": "0.65 eV"}}, "failed": {"barrier for electrons": "an error in a change of 1.63 eV, against a bar of 0.50 and 1.60 for predicting no change"}}, "known_limit": "Against 12 measured cases on GaN and SiC, ten of this method's conduction edges were within about 0.8 eV, as often high as low. MgO's was about 3 eV too low, and that of an oxide of Al and Ti 1.5 eV too high. So a change in the barrier for electrons between insulators was no better than predicting none.", "caveats": ["By our own rule, a cell is partly crystallised if its cations' strongest Bragg peak is over half a perfect crystal's. Glassy ones have 0.15 to 0.4 of it, and some lie between.", "The hybrid's gaps of these glasses can miss those of real films by about 2 eV either way. Silica's is 9.9 eV against a measured 8.9 (Afanas'ev and Stesmans, 2000), and MgO's barriers on GaN are 2.3 eV for holes and 0.1 for electrons, against a measured 1.2 and 2.8 (Supardan and colleagues, 2019)."], "quench_ps": 13.8, "partly_crystallised": false, "strongest_bragg_peak_of_the_cations": 0.438, "barriers_ev": {"electrons": 0.402, "holes": -0.148}, "r2scan_gap_at_one_k_point_ev": 1.834, "largest_force_left_ev_angstrom": 0.062, "structure_from_learned_potential": {"lattice_angstrom": [[9.567, 5.524, 0.0], [-9.567, 5.524, 0.0], [0.0, 0.0, 46.824]], "sites_fractional": [["Ga", 0.0076, 0.5043, 0.6009], ["Ga", 0.1682, 0.8365, 0.6021], ["Ga", 0.9985, 1.0, 0.6], ["Ga", 0.1665, 0.3339, 0.6004], ["Ga", 0.3375, 0.6716, 0.6017], ["Ga", 0.3309, 0.1657, 0.6012], ["Ga", 0.5026, 0.4995, 0.598], ["Ga", 0.6703, 0.8357, 0.5967], ["Ga", 0.4969, 0.9981, 0.5965], ["Ga", 0.6696, 0.3312, 0.5964], ["Ga", 0.8366, 0.6647, 0.5994], ["Ga", 0.8351, 0.1662, 0.5937], ["N", 0.172, 0.6721, 0.5866], ["N", 0.3305, 0.0009, 0.5855], ["N", 0.1663, 0.169, 0.5863], ["N", 0.3326, 0.5007, 0.5869], ["N", 0.5005, 0.8321, 0.5847], ["N", 0.4995, 0.331, 0.5853], ["N", 0.6711, 0.6663, 0.5851], ["N", 0.836, 0.9986, 0.5837], ["N", 0.6654, 0.1633, 0.5834], ["N", 0.8387, 0.4989, 0.5856], ["N", 0.0016, 0.8345, 0.5864], ["N", 0.0047, 0.3383, 0.5854], ["Ga", 0.1679, 0.6682, 0.5447], ["Ga", 0.3317, 0.9999, 0.544], ["Ga", 0.1668, 0.1672, 0.5444], ["Ga", 0.3327, 0.5003, 0.5444], ["Ga", 0.4993, 0.8324, 0.5434], ["Ga", 0.4989, 0.3323, 0.5437], ["Ga", 0.6678, 0.6663, 0.5435], ["Ga", 0.8342, 0.9989, 0.5426], ["Ga", 0.6657, 0.166, 0.5423], ["Ga", 0.8349, 0.5003, 0.5438], ["Ga", 0.0008, 0.8337, 0.5445], ["Ga", 0.0023, 0.3359, 0.5435], ["N", 0.0, 0.5, 0.5301], ["N", 0.1667, 0.8333, 0.5301], ["N", 0.0, 0.0, 0.5301], ["N", 0.1667, 0.3333, 0.5301], ["N", 0.3333, 0.6667, 0.5301], ["N", 0.3333, 0.1667, 0.5301], ["N", 0.5, 0.5, 0.5301], ["N", 0.6667, 0.8333, 0.5301], ["N", 0.5, 0.0, 0.5301], ["N", 0.6667, 0.3333, 0.5301], ["N", 0.8333, 0.6667, 0.5301], ["N", 0.8333, 0.1667, 0.5301], ["Ga", 0.0, 0.5, 0.4883], ["Ga", 0.1667, 0.8333, 0.4883], ["Ga", 0.0, 0.0, 0.4883], ["Ga", 0.1667, 0.3333, 0.4883], ["Ga", 0.3333, 0.6667, 0.4883], ["Ga", 0.3333, 0.1667, 0.4883], ["Ga", 0.5, 0.5, 0.4883], ["Ga", 0.6667, 0.8333, 0.4883], ["Ga", 0.5, 0.0, 0.4883], ["Ga", 0.6667, 0.3333, 0.4883], ["Ga", 0.8333, 0.6667, 0.4883], ["Ga", 0.8333, 0.1667, 0.4883], ["N", 0.1667, 0.6667, 0.4746], ["N", 0.3333, 1.0, 0.4746], ["N", 0.1667, 0.1667, 0.4746], ["N", 0.3333, 0.5, 0.4746], ["N", 0.5, 0.8333, 0.4746], ["N", 0.5, 0.3333, 0.4746], ["N", 0.6667, 0.6667, 0.4746], ["N", 0.8333, 1.0, 0.4746], ["N", 0.6667, 0.1667, 0.4746], ["N", 0.8333, 0.5, 0.4746], ["N", 0.0, 0.8333, 0.4746], ["N", 1.0, 0.3333, 0.4746], ["Ga", 0.1667, 0.6667, 0.4328], ["Ga", 0.3333, 1.0, 0.4328], ["Ga", 0.1667, 0.1667, 0.4328], ["Ga", 0.3333, 0.5, 0.4328], ["Ga", 0.5, 0.8333, 0.4328], ["Ga", 0.5, 0.3333, 0.4328], ["Ga", 0.6667, 0.6667, 0.4328], ["Ga", 0.8333, 1.0, 0.4328], ["Ga", 0.6667, 0.1667, 0.4328], ["Ga", 0.8333, 0.5, 0.4328], ["Ga", 0.0, 0.8333, 0.4328], ["Ga", 1.0, 0.3333, 0.4328], ["N", 0.0, 0.5, 0.4191], ["N", 0.1667, 0.8333, 0.4191], ["N", 0.0, 0.0, 0.4191], ["N", 0.1667, 0.3333, 0.4191], ["N", 0.3333, 0.6667, 0.4191], ["N", 0.3333, 0.1667, 0.4191], ["N", 0.5, 0.5, 0.4191], ["N", 0.6667, 0.8333, 0.4191], ["N", 0.5, 0.0, 0.4191], ["N", 0.6667, 0.3333, 0.4191], ["N", 0.8333, 0.6667, 0.4191], ["N", 0.8333, 0.1667, 0.4191], ["Ga", 0.0, 0.5, 0.3773], ["Ga", 0.1667, 0.8333, 0.3773], ["Ga", 0.0, 0.0, 0.3773], ["Ga", 0.1667, 0.3333, 0.3773], ["Ga", 0.3333, 0.6667, 0.3773], ["Ga", 0.3333, 0.1667, 0.3773], ["Ga", 0.5, 0.5, 0.3773], ["Ga", 0.6667, 0.8333, 0.3773], ["Ga", 0.5, 0.0, 0.3773], ["Ga", 0.6667, 0.3333, 0.3773], ["Ga", 0.8333, 0.6667, 0.3773], ["Ga", 0.8333, 0.1667, 0.3773], ["N", 0.1667, 0.6667, 0.3637], ["N", 0.3333, 1.0, 0.3637], ["N", 0.1667, 0.1667, 0.3637], ["N", 0.3333, 0.5, 0.3637], ["N", 0.5, 0.8333, 0.3637], ["N", 0.5, 0.3333, 0.3637], ["N", 0.6667, 0.6667, 0.3637], ["N", 0.8333, 1.0, 0.3637], ["N", 0.6667, 0.1667, 0.3637], ["N", 0.8333, 0.5, 0.3637], ["N", 0.0, 0.8333, 0.3637], ["N", 1.0, 0.3333, 0.3637], ["H", 0.3333, 1.0, 0.3419], ["H", 0.1667, 0.1667, 0.3419], ["H", 0.3333, 0.5, 0.3419], ["H", 0.5, 0.8333, 0.3419], ["H", 0.6667, 0.6667, 0.3419], ["H", 0.6667, 0.1667, 0.3419], ["H", 0.8333, 0.5, 0.3419], ["H", 0.0, 0.8333, 0.3419], ["H", 1.0, 0.3333, 0.3419], ["Ga", 0.999, 0.503, 0.9996], ["Ga", 0.1641, 0.8314, 0.0001], ["Ga", 0.9962, 0.0001, 0.0003], ["Ga", 0.1678, 0.3375, 0.9998], ["Ga", 0.3307, 0.6667, 0.9993], ["Ga", 0.3319, 0.1665, 0.0071], ["Ga", 0.4985, 0.5068, 0.9993], ["Ga", 0.6669, 0.8331, 0.0007], ["Ga", 0.4968, 0.9993, 0.0017], ["Ga", 0.6681, 0.3353, 0.002], ["Ga", 0.8305, 0.6663, 0.0005], ["Ga", 0.8282, 0.164, 0.0008], ["N", 0.1663, 0.6674, 0.0143], ["N", 0.3277, 0.9981, 0.0149], ["N", 0.1646, 0.1677, 0.0135], ["N", 0.332, 0.5027, 0.0144], ["N", 0.4978, 0.832, 0.0133], ["N", 0.4988, 0.3366, 0.0128], ["N", 0.6659, 0.6663, 0.0148], ["N", 0.8328, 0.0015, 0.015], ["N", 0.6645, 0.1674, 0.015], ["N", 0.8329, 0.5016, 0.0148], ["N", 0.9987, 0.8344, 0.0128], ["N", 0.9976, 0.3332, 0.0124], ["Ga", 0.1669, 0.6663, 0.0555], ["Ga", 0.3324, 0.998, 0.0566], ["Ga", 0.1646, 0.1669, 0.0561], ["Ga", 0.3335, 0.501, 0.0555], ["Ga", 0.4996, 0.8322, 0.0552], ["Ga", 0.5016, 0.3359, 0.056], ["Ga", 0.6669, 0.6668, 0.0557], ["Ga", 0.8329, 0.0001, 0.0559], ["Ga", 0.667, 0.1667, 0.0561], ["Ga", 0.8343, 0.5009, 0.0559], ["Ga", 0.9998, 0.8332, 0.0551], ["Ga", 0.9996, 0.3336, 0.0549], ["N", 0.0, 0.5, 0.0691], ["N", 0.1667, 0.8333, 0.0691], ["N", 0.0, 0.0, 0.0691], ["N", 0.1667, 0.3333, 0.0691], ["N", 0.3333, 0.6667, 0.0691], ["N", 0.3333, 0.1667, 0.0691], ["N", 0.5, 0.5, 0.0691], ["N", 0.6667, 0.8333, 0.0691], ["N", 0.5, 0.0, 0.0691], ["N", 0.6667, 0.3333, 0.0691], ["N", 0.8333, 0.6667, 0.0691], ["N", 0.8333, 0.1667, 0.0691], ["Ga", 0.0, 0.5, 0.1109], ["Ga", 0.1667, 0.8333, 0.1109], ["Ga", 0.0, 0.0, 0.1109], ["Ga", 0.1667, 0.3333, 0.1109], ["Ga", 0.3333, 0.6667, 0.1109], ["Ga", 0.3333, 0.1667, 0.1109], ["Ga", 0.5, 0.5, 0.1109], ["Ga", 0.6667, 0.8333, 0.1109], ["Ga", 0.5, 0.0, 0.1109], ["Ga", 0.6667, 0.3333, 0.1109], ["Ga", 0.8333, 0.6667, 0.1109], ["Ga", 0.8333, 0.1667, 0.1109], ["N", 0.1667, 0.6667, 0.1246], ["N", 0.3333, 1.0, 0.1246], ["N", 0.1667, 0.1667, 0.1246], ["N", 0.3333, 0.5, 0.1246], ["N", 0.5, 0.8333, 0.1246], ["N", 0.5, 0.3333, 0.1246], ["N", 0.6667, 0.6667, 0.1246], ["N", 0.8333, 1.0, 0.1246], ["N", 0.6667, 0.1667, 0.1246], ["N", 0.8333, 0.5, 0.1246], ["N", 0.0, 0.8333, 0.1246], ["N", 1.0, 0.3333, 0.1246], ["Ga", 0.1667, 0.6667, 0.1664], ["Ga", 0.3333, 1.0, 0.1664], ["Ga", 0.1667, 0.1667, 0.1664], ["Ga", 0.3333, 0.5, 0.1664], ["Ga", 0.5, 0.8333, 0.1664], ["Ga", 0.5, 0.3333, 0.1664], ["Ga", 0.6667, 0.6667, 0.1664], ["Ga", 0.8333, 1.0, 0.1664], ["Ga", 0.6667, 0.1667, 0.1664], ["Ga", 0.8333, 0.5, 0.1664], ["Ga", 0.0, 0.8333, 0.1664], ["Ga", 1.0, 0.3333, 0.1664], ["N", 0.0, 0.5, 0.1801], ["N", 0.1667, 0.8333, 0.1801], ["N", 0.0, 0.0, 0.1801], ["N", 0.1667, 0.3333, 0.1801], ["N", 0.3333, 0.6667, 0.1801], ["N", 0.3333, 0.1667, 0.1801], ["N", 0.5, 0.5, 0.1801], ["N", 0.6667, 0.8333, 0.1801], ["N", 0.5, 0.0, 0.1801], ["N", 0.6667, 0.3333, 0.1801], ["N", 0.8333, 0.6667, 0.1801], ["N", 0.8333, 0.1667, 0.1801], ["Ga", 0.0, 0.5, 0.2219], ["Ga", 0.1667, 0.8333, 0.2219], ["Ga", 0.0, 0.0, 0.2219], ["Ga", 0.1667, 0.3333, 0.2219], ["Ga", 0.3333, 0.6667, 0.2219], ["Ga", 0.3333, 0.1667, 0.2219], ["Ga", 0.5, 0.5, 0.2219], ["Ga", 0.6667, 0.8333, 0.2219], ["Ga", 0.5, 0.0, 0.2219], ["Ga", 0.6667, 0.3333, 0.2219], ["Ga", 0.8333, 0.6667, 0.2219], ["Ga", 0.8333, 0.1667, 0.2219], ["N", 0.1667, 0.6667, 0.2355], ["N", 0.3333, 1.0, 0.2355], ["N", 0.1667, 0.1667, 0.2355], ["N", 0.3333, 0.5, 0.2355], ["N", 0.5, 0.8333, 0.2355], ["N", 0.5, 0.3333, 0.2355], ["N", 0.6667, 0.6667, 0.2355], ["N", 0.8333, 1.0, 0.2355], ["N", 0.6667, 0.1667, 0.2355], ["N", 0.8333, 0.5, 0.2355], ["N", 0.0, 0.8333, 0.2355], ["N", 1.0, 0.3333, 0.2355], ["H", 0.3333, 1.0, 0.2573], ["H", 0.1667, 0.1667, 0.2573], ["H", 0.3333, 0.5, 0.2573], ["H", 0.5, 0.8333, 0.2573], ["H", 0.6667, 0.6667, 0.2573], ["H", 0.6667, 0.1667, 0.2573], ["H", 0.8333, 0.5, 0.2573], ["H", 0.0, 0.8333, 0.2573], ["H", 1.0, 0.3333, 0.2573], ["O", 0.8083, 0.3194, 0.9181], ["N", 0.5039, 0.6698, 0.9097], ["Nb", 0.713, 0.9682, 0.8154], ["Hf", 0.1619, 0.0107, 0.6653], ["N", 0.7073, 0.632, 0.7399], ["N", 0.4671, 0.3541, 0.7003], ["Nb", 0.5185, 0.5288, 0.7127], ["O", 0.4266, 0.6873, 0.7885], ["Nb", 0.1624, 0.6768, 0.9379], ["Hf", 0.6683, 0.1396, 0.6578], ["Hf", 0.5226, 0.0782, 0.8774], ["O", 0.3788, 0.2536, 0.806], ["Nb", 0.8457, 0.7984, 0.7138], ["O", 0.2858, 0.6901, 0.7431], ["O", 0.7789, 0.8632, 0.9092], ["N", 0.6338, 0.0155, 0.9072], ["N", 0.7014, 0.8414, 0.9615], ["N", 0.2035, 0.7073, 0.8405], ["O", 0.1713, 0.8169, 0.9608], ["O", 0.8087, 0.6409, 0.961], ["O", 0.2722, 0.1512, 0.7388], ["Nb", 0.6437, 0.6726, 0.9344], ["O", 0.5388, 0.4048, 0.8573], ["O", 0.8889, 0.1494, 0.7383], ["Hf", 0.5896, 0.6923, 0.7718], ["Hf", 0.891, 0.3405, 0.7149], ["Hf", 0.7512, 0.498, 0.7657], ["O", 0.9907, 0.0211, 0.9611], ["O", 0.2476, 0.8205, 0.7919], ["N", 0.4062, 0.5045, 0.7479], ["O", 0.556, 0.96, 0.6875], ["N", 0.9996, 0.0226, 0.6405], ["O", 0.9666, 0.1799, 0.9155], ["Nb", 0.4293, 0.8496, 0.7644], ["Nb", 0.3297, 0.4826, 0.9342], ["Hf", 0.5039, 0.3214, 0.6572], ["O", 0.0919, 0.1379, 0.6912], ["O", 0.6608, 0.6742, 0.6868], ["N", 0.6787, 0.5216, 0.9145], ["Nb", 0.5355, 0.6681, 0.6553], ["O", 0.1071, 0.5076, 0.7841], ["Hf", 0.6284, 0.148, 0.9392], ["N", 0.705, 0.9033, 0.852], ["N", 0.4974, 0.5447, 0.9601], ["O", 0.8035, 0.9331, 0.7007], ["O", 0.9711, 0.5756, 0.9071], ["O", 0.6582, 0.3023, 0.6355], ["N", 0.5164, 0.5054, 0.6387], ["Nb", 0.9817, 0.3431, 0.905], ["O", 0.0517, 0.5311, 0.6403], ["O", 0.953, 0.5338, 0.8374], ["O", 0.5819, 0.2215, 0.6838], ["Nb", 0.0833, 0.6404, 0.8035], ["N", 0.112, 0.4241, 0.7154], ["N", 0.3614, 0.6813, 0.6433], ["O", 0.4563, 0.8714, 0.8649], ["O", 0.1317, 0.3342, 0.6435], ["O", 0.7113, 0.3656, 0.8052], ["Nb", 0.7, 0.02, 0.7183], ["O", 0.7462, 0.8458, 0.7936], ["Nb", 0.6052, 0.8516, 0.8871], ["N", 0.9916, 0.531, 0.9599], ["N", 0.3506, 0.3568, 0.911], ["N", 0.8347, 0.1752, 0.6851], ["O", 0.6864, 0.3388, 0.9623], ["Nb", 0.3623, 0.885, 0.8286], ["Hf", 0.1991, 0.5282, 0.6683], ["O", 0.1886, 0.6886, 0.6851], ["O", 0.2187, 0.7723, 0.902], ["O", 0.7902, 0.13, 0.9614], ["Nb", 0.8383, 0.9979, 0.9403], ["Nb", 0.2147, 0.4965, 0.7491], ["O", 0.6648, 0.8281, 0.6362], ["O", 0.8331, 0.1602, 0.6327], ["O", 0.2049, 0.3595, 0.9617], ["O", 0.4829, 0.0235, 0.9643], ["Hf", 0.3465, 0.8658, 0.6668], ["N", 0.5297, 0.9466, 0.8049], ["N", 0.5944, 0.8619, 0.746], ["O", 0.9293, 0.6426, 0.7878], ["O", 0.42, 0.9962, 0.7476], ["O", 0.9027, 0.4917, 0.6885], ["O", 0.3019, 0.6567, 0.959], ["O", 0.4945, 0.993, 0.6363], ["O", 0.669, 0.2305, 0.8554], ["Nb", 0.5159, 0.3668, 0.8988], ["O", 0.597, 0.5295, 0.7973], ["O", 0.3931, 0.571, 0.6894], ["N", 0.1705, 0.8458, 0.6434], ["O", 0.8617, 0.4351, 0.7476], ["O", 0.3737, 0.0395, 0.8466], ["Hf", 0.0601, 0.1313, 0.734], ["O", 0.5484, 0.3247, 0.7545], ["Nb", 0.9795, 0.1613, 0.6593], ["Nb", 0.0747, 0.6885, 0.8713], ["Hf", 0.8397, 0.32, 0.8335], ["O", 0.8644, 0.6425, 0.6381], ["O", 0.9634, 0.9281, 0.7421], ["Hf", 0.3573, 0.3067, 0.7651], ["O", 0.3172, 0.0065, 0.6913], ["O", 0.9663, 0.3311, 0.8661], ["O", 0.8437, 0.1655, 0.8137], ["O", 0.1631, 0.2915, 0.7639], ["O", 0.1645, 0.4946, 0.9153], ["O", 0.0259, 0.8107, 0.8654], ["N", 0.3236, 0.1696, 0.6419], ["Hf", 0.4687, 0.162, 0.7209], ["Nb", 0.5545, 0.3736, 0.8195], ["N", 0.9844, 0.8021, 0.6897], ["Nb", 0.9918, 0.6583, 0.6655], ["Nb", 0.826, 0.4992, 0.9386], ["N", 0.5065, 0.1932, 0.9095], ["O", 0.6721, 0.1723, 0.7286]]}, "structure_after_r2scan": {"lattice_angstrom": [[9.567, 5.524, 0.0], [-9.567, 5.524, 0.0], [0.0, 0.0, 46.824]], "sites_fractional": [["Ga", 0.0096, 0.5034, 0.6007], ["Ga", 0.1693, 0.8346, 0.6023], ["Ga", 0.9995, 0.9984, 0.6001], ["Ga", 0.1671, 0.3323, 0.6005], ["Ga", 0.3387, 0.6698, 0.6018], ["Ga", 0.3316, 0.1641, 0.6009], ["Ga", 0.5041, 0.4984, 0.5978], ["Ga", 0.6711, 0.8337, 0.5968], ["Ga", 0.4984, 0.9967, 0.5967], ["Ga", 0.6714, 0.3299, 0.5965], ["Ga", 0.8384, 0.6628, 0.5997], ["Ga", 0.8362, 0.1647, 0.5939], ["N", 0.1737, 0.6714, 0.5864], ["N", 0.332, 0.9995, 0.5856], ["N", 0.1671, 0.1677, 0.5862], ["N", 0.3336, 0.4991, 0.5868], ["N", 0.5019, 0.831, 0.5847], ["N", 0.5012, 0.3298, 0.5852], ["N", 0.6732, 0.6653, 0.585], ["N", 0.8368, 0.997, 0.5837], ["N", 0.6666, 0.1618, 0.5835], ["N", 0.8401, 0.4974, 0.5855], ["N", 0.0028, 0.833, 0.5865], ["N", 0.0054, 0.3365, 0.5853], ["Ga", 0.1683, 0.6684, 0.5448], ["Ga", 0.3319, 0.9996, 0.5442], ["Ga", 0.1668, 0.1672, 0.5444], ["Ga", 0.3326, 0.5001, 0.5445], ["Ga", 0.4993, 0.8322, 0.5435], ["Ga", 0.4991, 0.3321, 0.5438], ["Ga", 0.6682, 0.6663, 0.5436], ["Ga", 0.8342, 0.9987, 0.5428], ["Ga", 0.6658, 0.1657, 0.5425], ["Ga", 0.8351, 0.5003, 0.5439], ["Ga", 0.001, 0.8335, 0.5447], ["Ga", 0.0023, 0.3357, 0.5437], ["N", 0.0, 0.5, 0.5301], ["N", 0.1667, 0.8333, 0.5301], ["N", 0.0, 0.0, 0.5301], ["N", 0.1667, 0.3333, 0.5301], ["N", 0.3333, 0.6667, 0.5301], ["N", 0.3333, 0.1667, 0.5301], ["N", 0.5, 0.5, 0.5301], ["N", 0.6667, 0.8333, 0.5301], ["N", 0.5, 0.0, 0.5301], ["N", 0.6667, 0.3333, 0.5301], ["N", 0.8333, 0.6667, 0.5301], ["N", 0.8333, 0.1667, 0.5301], ["Ga", 0.0, 0.5, 0.4883], ["Ga", 0.1667, 0.8333, 0.4883], ["Ga", 0.0, 0.0, 0.4883], ["Ga", 0.1667, 0.3333, 0.4883], ["Ga", 0.3333, 0.6667, 0.4883], ["Ga", 0.3333, 0.1667, 0.4883], ["Ga", 0.5, 0.5, 0.4883], ["Ga", 0.6667, 0.8333, 0.4883], ["Ga", 0.5, 0.0, 0.4883], ["Ga", 0.6667, 0.3333, 0.4883], ["Ga", 0.8333, 0.6667, 0.4883], ["Ga", 0.8333, 0.1667, 0.4883], ["N", 0.1667, 0.6667, 0.4746], ["N", 0.3333, 1.0, 0.4746], ["N", 0.1667, 0.1667, 0.4746], ["N", 0.3333, 0.5, 0.4746], ["N", 0.5, 0.8333, 0.4746], ["N", 0.5, 0.3333, 0.4746], ["N", 0.6667, 0.6667, 0.4746], ["N", 0.8333, 1.0, 0.4746], ["N", 0.6667, 0.1667, 0.4746], ["N", 0.8333, 0.5, 0.4746], ["N", 0.0, 0.8333, 0.4746], ["N", 1.0, 0.3333, 0.4746], ["Ga", 0.1667, 0.6667, 0.4328], ["Ga", 0.3333, 1.0, 0.4328], ["Ga", 0.1667, 0.1667, 0.4328], ["Ga", 0.3333, 0.5, 0.4328], ["Ga", 0.5, 0.8333, 0.4328], ["Ga", 0.5, 0.3333, 0.4328], ["Ga", 0.6667, 0.6667, 0.4328], ["Ga", 0.8333, 1.0, 0.4328], ["Ga", 0.6667, 0.1667, 0.4328], ["Ga", 0.8333, 0.5, 0.4328], ["Ga", 0.0, 0.8333, 0.4328], ["Ga", 1.0, 0.3333, 0.4328], ["N", 0.0, 0.5, 0.4191], ["N", 0.1667, 0.8333, 0.4191], ["N", 0.0, 0.0, 0.4191], ["N", 0.1667, 0.3333, 0.4191], ["N", 0.3333, 0.6667, 0.4191], ["N", 0.3333, 0.1667, 0.4191], ["N", 0.5, 0.5, 0.4191], ["N", 0.6667, 0.8333, 0.4191], ["N", 0.5, 0.0, 0.4191], ["N", 0.6667, 0.3333, 0.4191], ["N", 0.8333, 0.6667, 0.4191], ["N", 0.8333, 0.1667, 0.4191], ["Ga", 0.0, 0.5, 0.3773], ["Ga", 0.1667, 0.8333, 0.3773], ["Ga", 0.0, 0.0, 0.3773], ["Ga", 0.1667, 0.3333, 0.3773], ["Ga", 0.3333, 0.6667, 0.3773], ["Ga", 0.3333, 0.1667, 0.3773], ["Ga", 0.5, 0.5, 0.3773], ["Ga", 0.6667, 0.8333, 0.3773], ["Ga", 0.5, 0.0, 0.3773], ["Ga", 0.6667, 0.3333, 0.3773], ["Ga", 0.8333, 0.6667, 0.3773], ["Ga", 0.8333, 0.1667, 0.3773], ["N", 0.1667, 0.6667, 0.3637], ["N", 0.3333, 1.0, 0.3637], ["N", 0.1667, 0.1667, 0.3637], ["N", 0.3333, 0.5, 0.3637], ["N", 0.5, 0.8333, 0.3637], ["N", 0.5, 0.3333, 0.3637], ["N", 0.6667, 0.6667, 0.3637], ["N", 0.8333, 1.0, 0.3637], ["N", 0.6667, 0.1667, 0.3637], ["N", 0.8333, 0.5, 0.3637], ["N", 0.0, 0.8333, 0.3637], ["N", 1.0, 0.3333, 0.3637], ["H", 0.3333, 1.0, 0.3419], ["H", 0.1667, 0.1667, 0.3419], ["H", 0.3333, 0.5, 0.3419], ["H", 0.5, 0.8333, 0.3419], ["H", 0.6667, 0.6667, 0.3419], ["H", 0.6667, 0.1667, 0.3419], ["H", 0.8333, 0.5, 0.3419], ["H", 0.0, 0.8333, 0.3419], ["H", 1.0, 0.3333, 0.3419], ["Ga", 0.9976, 0.5034, 0.9985], ["Ga", 0.1629, 0.832, 0.9997], ["Ga", 0.996, 0.0009, 0.0001], ["Ga", 0.1666, 0.3379, 0.9995], ["Ga", 0.3294, 0.6673, 0.999], ["Ga", 0.3313, 0.1667, 0.0064], ["Ga", 0.4968, 0.5072, 0.9991], ["Ga", 0.6664, 0.8342, 0.0002], ["Ga", 0.4953, 0.9996, 0.0012], ["Ga", 0.6671, 0.3359, 0.0016], ["Ga", 0.8291, 0.6664, 0.0], ["Ga", 0.8263, 0.1638, 0.0003], ["N", 0.1647, 0.6675, 0.014], ["N", 0.3267, 0.9983, 0.0148], ["N", 0.1644, 0.1685, 0.0134], ["N", 0.3307, 0.5033, 0.0143], ["N", 0.4971, 0.8327, 0.0131], ["N", 0.4979, 0.3371, 0.0128], ["N", 0.6649, 0.6669, 0.0145], ["N", 0.8325, 0.0023, 0.0148], ["N", 0.6631, 0.1678, 0.0147], ["N", 0.8322, 0.5021, 0.0144], ["N", 0.9974, 0.8345, 0.0128], ["N", 0.9961, 0.3334, 0.0121], ["Ga", 0.1666, 0.6662, 0.0552], ["Ga", 0.3322, 0.998, 0.0564], ["Ga", 0.1646, 0.167, 0.0559], ["Ga", 0.3332, 0.5011, 0.0553], ["Ga", 0.4995, 0.8322, 0.055], ["Ga", 0.5015, 0.3359, 0.0558], ["Ga", 0.6668, 0.6669, 0.0555], ["Ga", 0.8328, 0.0002, 0.0557], ["Ga", 0.6668, 0.1668, 0.0558], ["Ga", 0.8343, 0.5011, 0.0555], ["Ga", 0.9995, 0.8331, 0.0549], ["Ga", 0.9992, 0.3338, 0.0545], ["N", 0.0, 0.5, 0.0691], ["N", 0.1667, 0.8333, 0.0691], ["N", 0.0, 0.0, 0.0691], ["N", 0.1667, 0.3333, 0.0691], ["N", 0.3333, 0.6667, 0.0691], ["N", 0.3333, 0.1667, 0.0691], ["N", 0.5, 0.5, 0.0691], ["N", 0.6667, 0.8333, 0.0691], ["N", 0.5, 0.0, 0.0691], ["N", 0.6667, 0.3333, 0.0691], ["N", 0.8333, 0.6667, 0.0691], ["N", 0.8333, 0.1667, 0.0691], ["Ga", 0.0, 0.5, 0.1109], ["Ga", 0.1667, 0.8333, 0.1109], ["Ga", 0.0, 0.0, 0.1109], ["Ga", 0.1667, 0.3333, 0.1109], ["Ga", 0.3333, 0.6667, 0.1109], ["Ga", 0.3333, 0.1667, 0.1109], ["Ga", 0.5, 0.5, 0.1109], ["Ga", 0.6667, 0.8333, 0.1109], ["Ga", 0.5, 0.0, 0.1109], ["Ga", 0.6667, 0.3333, 0.1109], ["Ga", 0.8333, 0.6667, 0.1109], ["Ga", 0.8333, 0.1667, 0.1109], ["N", 0.1667, 0.6667, 0.1246], ["N", 0.3333, 1.0, 0.1246], ["N", 0.1667, 0.1667, 0.1246], ["N", 0.3333, 0.5, 0.1246], ["N", 0.5, 0.8333, 0.1246], ["N", 0.5, 0.3333, 0.1246], ["N", 0.6667, 0.6667, 0.1246], ["N", 0.8333, 1.0, 0.1246], ["N", 0.6667, 0.1667, 0.1246], ["N", 0.8333, 0.5, 0.1246], ["N", 0.0, 0.8333, 0.1246], ["N", 1.0, 0.3333, 0.1246], ["Ga", 0.1667, 0.6667, 0.1664], ["Ga", 0.3333, 1.0, 0.1664], ["Ga", 0.1667, 0.1667, 0.1664], ["Ga", 0.3333, 0.5, 0.1664], ["Ga", 0.5, 0.8333, 0.1664], ["Ga", 0.5, 0.3333, 0.1664], ["Ga", 0.6667, 0.6667, 0.1664], ["Ga", 0.8333, 1.0, 0.1664], ["Ga", 0.6667, 0.1667, 0.1664], ["Ga", 0.8333, 0.5, 0.1664], ["Ga", 0.0, 0.8333, 0.1664], ["Ga", 1.0, 0.3333, 0.1664], ["N", 0.0, 0.5, 0.1801], ["N", 0.1667, 0.8333, 0.1801], ["N", 0.0, 0.0, 0.1801], ["N", 0.1667, 0.3333, 0.1801], ["N", 0.3333, 0.6667, 0.1801], ["N", 0.3333, 0.1667, 0.1801], ["N", 0.5, 0.5, 0.1801], ["N", 0.6667, 0.8333, 0.1801], ["N", 0.5, 0.0, 0.1801], ["N", 0.6667, 0.3333, 0.1801], ["N", 0.8333, 0.6667, 0.1801], ["N", 0.8333, 0.1667, 0.1801], ["Ga", 0.0, 0.5, 0.2219], ["Ga", 0.1667, 0.8333, 0.2219], ["Ga", 0.0, 0.0, 0.2219], ["Ga", 0.1667, 0.3333, 0.2219], ["Ga", 0.3333, 0.6667, 0.2219], ["Ga", 0.3333, 0.1667, 0.2219], ["Ga", 0.5, 0.5, 0.2219], ["Ga", 0.6667, 0.8333, 0.2219], ["Ga", 0.5, 0.0, 0.2219], ["Ga", 0.6667, 0.3333, 0.2219], ["Ga", 0.8333, 0.6667, 0.2219], ["Ga", 0.8333, 0.1667, 0.2219], ["N", 0.1667, 0.6667, 0.2355], ["N", 0.3333, 1.0, 0.2355], ["N", 0.1667, 0.1667, 0.2355], ["N", 0.3333, 0.5, 0.2355], ["N", 0.5, 0.8333, 0.2355], ["N", 0.5, 0.3333, 0.2355], ["N", 0.6667, 0.6667, 0.2355], ["N", 0.8333, 1.0, 0.2355], ["N", 0.6667, 0.1667, 0.2355], ["N", 0.8333, 0.5, 0.2355], ["N", 0.0, 0.8333, 0.2355], ["N", 1.0, 0.3333, 0.2355], ["H", 0.3333, 1.0, 0.2573], ["H", 0.1667, 0.1667, 0.2573], ["H", 0.3333, 0.5, 0.2573], ["H", 0.5, 0.8333, 0.2573], ["H", 0.6667, 0.6667, 0.2573], ["H", 0.6667, 0.1667, 0.2573], ["H", 0.8333, 0.5, 0.2573], ["H", 0.0, 0.8333, 0.2573], ["H", 1.0, 0.3333, 0.2573], ["O", 0.8012, 0.3182, 0.9185], ["N", 0.5012, 0.6702, 0.9098], ["Nb", 0.7146, 0.9634, 0.8153], ["Hf", 0.1658, 0.0084, 0.6654], ["N", 0.7078, 0.6268, 0.7404], ["N", 0.4652, 0.3472, 0.6991], ["Nb", 0.5192, 0.5199, 0.7131], ["O", 0.4215, 0.6729, 0.7881], ["Nb", 0.1602, 0.6767, 0.9384], ["Hf", 0.6712, 0.1356, 0.6582], ["Hf", 0.5198, 0.0811, 0.876], ["O", 0.3941, 0.2317, 0.8057], ["Nb", 0.8467, 0.7937, 0.7149], ["O", 0.2866, 0.6809, 0.7429], ["O", 0.7789, 0.8682, 0.9092], ["N", 0.6327, 0.0227, 0.906], ["N", 0.6974, 0.8424, 0.9611], ["N", 0.203, 0.7021, 0.8408], ["O", 0.1669, 0.8185, 0.9606], ["O", 0.8089, 0.6422, 0.9607], ["O", 0.2777, 0.149, 0.7393], ["Nb", 0.6375, 0.673, 0.9349], ["O", 0.5242, 0.3995, 0.8575], ["O", 0.8912, 0.1423, 0.7384], ["Hf", 0.5884, 0.6797, 0.7732], ["Hf", 0.8963, 0.3319, 0.7155], ["Hf", 0.7534, 0.4913, 0.7656], ["O", 0.9897, 0.0202, 0.961], ["O", 0.2493, 0.8131, 0.7917], ["N", 0.4083, 0.4946, 0.7482], ["O", 0.5582, 0.9552, 0.6879], ["N", 0.0008, 0.0182, 0.6405], ["O", 0.9634, 0.1846, 0.9169], ["Nb", 0.4279, 0.8379, 0.7644], ["Nb", 0.3242, 0.4792, 0.9336], ["Hf", 0.5057, 0.3171, 0.6569], ["O", 0.0937, 0.1318, 0.6914], ["O", 0.6607, 0.6686, 0.6876], ["N", 0.6776, 0.5225, 0.914], ["Nb", 0.539, 0.6623, 0.6558], ["O", 0.104, 0.4988, 0.7846], ["Hf", 0.6226, 0.148, 0.9388], ["N", 0.7059, 0.9065, 0.8527], ["N", 0.4942, 0.5411, 0.9599], ["O", 0.8011, 0.926, 0.7009], ["O", 0.9624, 0.5645, 0.9058], ["O", 0.6603, 0.298, 0.6353], ["N", 0.5205, 0.5023, 0.6382], ["Nb", 0.9776, 0.3478, 0.9061], ["O", 0.0599, 0.5295, 0.6393], ["O", 0.9522, 0.5278, 0.8366], ["O", 0.5831, 0.2164, 0.6836], ["Nb", 0.0827, 0.6342, 0.8032], ["N", 0.1176, 0.4096, 0.7171], ["N", 0.3639, 0.6766, 0.6431], ["O", 0.4564, 0.8726, 0.8651], ["O", 0.1339, 0.3299, 0.6432], ["O", 0.7211, 0.3619, 0.8027], ["Nb", 0.7005, 0.0113, 0.7194], ["O", 0.7419, 0.8319, 0.7955], ["Nb", 0.6045, 0.8565, 0.8873], ["N", 0.9905, 0.5266, 0.9586], ["N", 0.3414, 0.3544, 0.9101], ["N", 0.8368, 0.1686, 0.6851], ["O", 0.6811, 0.339, 0.962], ["Nb", 0.3581, 0.8784, 0.8286], ["Hf", 0.2028, 0.5242, 0.6682], ["O", 0.1929, 0.6845, 0.685], ["O", 0.2103, 0.7691, 0.9021], ["O", 0.7842, 0.1279, 0.9613], ["Nb", 0.8395, 0.0008, 0.94], ["Nb", 0.2185, 0.4872, 0.7506], ["O", 0.664, 0.8214, 0.636], ["O", 0.8344, 0.1541, 0.6327], ["O", 0.199, 0.3584, 0.9614], ["O", 0.478, 0.0222, 0.9639], ["Hf", 0.351, 0.8621, 0.6673], ["N", 0.5295, 0.9351, 0.8059], ["N", 0.5955, 0.8514, 0.7467], ["O", 0.9336, 0.6396, 0.7867], ["O", 0.4272, 0.9875, 0.7466], ["O", 0.9169, 0.4819, 0.6872], ["O", 0.3014, 0.6593, 0.9591], ["O", 0.496, 0.9891, 0.6364], ["O", 0.653, 0.2408, 0.8512], ["Nb", 0.5096, 0.367, 0.8982], ["O", 0.5889, 0.5064, 0.7978], ["O", 0.395, 0.5651, 0.6892], ["N", 0.173, 0.8424, 0.6436], ["O", 0.8645, 0.4369, 0.7455], ["O", 0.3678, 0.0336, 0.8462], ["Hf", 0.0682, 0.132, 0.7345], ["O", 0.5516, 0.32, 0.7526], ["Nb", 0.9811, 0.1564, 0.6596], ["Nb", 0.0696, 0.6822, 0.8712], ["Hf", 0.8377, 0.3158, 0.8325], ["O", 0.8702, 0.6376, 0.6378], ["O", 0.9701, 0.9288, 0.7417], ["Hf", 0.3635, 0.2994, 0.7667], ["O", 0.3183, 0.0028, 0.6911], ["O", 0.952, 0.3256, 0.8676], ["O", 0.8428, 0.1614, 0.8134], ["O", 0.1694, 0.2843, 0.7661], ["O", 0.1662, 0.4983, 0.9143], ["O", 0.0172, 0.7998, 0.8635], ["N", 0.325, 0.1652, 0.6415], ["Hf", 0.4736, 0.1575, 0.7209], ["Nb", 0.5608, 0.3552, 0.8213], ["N", 0.9796, 0.7881, 0.6904], ["Nb", 0.9966, 0.6537, 0.6657], ["Nb", 0.8176, 0.4984, 0.9373], ["N", 0.5035, 0.1949, 0.9081], ["O", 0.6774, 0.1684, 0.7286]]}, "definitions": "The barrier for holes is the channel's valence edge less the insulator's, and that for electrons is the insulator's conduction edge less the channel's. By our own rule, the glass's valence edge passes over one filled level for every 20 anions, which in oxides usually puts it 0.2 to 0.7 eV under the highest, and with nitrogen can put it further. Its conduction edge passes over up to as many empty levels that are spread over fewer than ten atoms.", "run_times": ["r²SCAN and HSE06 on the channel's crystal (4 atoms): 11 s on 16 vCPUs (Intel Xeon).", "melt, quench and vibrations of the glass with PET-MAD, 6 runs (105 atoms): 1,470 to 2,579 s each on 4 vCPUs (AMD EPYC).", "r²SCAN relaxation of the glass in the DFT code, 6 runs (105 atoms): 339 to 1,140 s each on 16 vCPUs (AMD EPYC, Intel Xeon).", "levels of the glass in the DFT code, once with HSE06 and twice with dielectric-dependent PBE0, 6 runs (105 atoms): 449 to 666 s each on 16 vCPUs (AMD EPYC, Intel Xeon).", "melt and quench of the insulator on the channel with PET-MAD, 10 runs (281 atoms): 841 to 1,928 s each on 16 vCPUs (AMD EPYC, Intel Xeon).", "r²SCAN relaxation of the stack in the DFT code, 10 runs (371 atoms): 485 to 1,238 s each on 16 vCPUs (AMD EPYC, Intel Xeon)."]}